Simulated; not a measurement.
{"property": "adsorption energy", "adsorbate": "InMe3", "adsorbate_name": "trimethylindium", "adsorbate_formula": "C3H9In", "surface": "a free monolayer of WSe₂", "series": ["Adsorption of the compounds MMe3 on a free monolayer of WSe₂, changing the central atom M", "Adsorption of InMe3 on layered materials, changing the material"], "definition": "The energy of the slab with one adsorbate, less those of the relaxed clean slab and the free adsorbate, so that a negative one means binding. It has no zero-point, thermal or spin–orbit term.", "method": "Plane-wave PAW DFT, with a dipole correction and Gaussian smearing of 0.01 eV, extrapolated to none. r²SCAN+rVV10 relaxed the slabs at a cutoff of 570 eV with a shifted 2×2 mesh. rev-vdW-DF2, RPBE-D3, HSE06-D3 and ωB97M-V are self-consistent single points on those structures, at 510 eV (570 for ωB97M-V). D3 is the dftd3 library's, with zero damping for RPBE and Becke–Johnson damping for HSE06. The free adsorbate is in a box, at Γ, relaxed from a conformer that the learned potential OrbMol chose. The DFT code's cutoffs are the middle of a smooth edge, and its single points have its search for lower electronic states. The slab's runs have no spin, and that with the adsorbate was tested for a magnetic state.", "slab": "The sheet has the bulk crystal's lattice, and one atom is held so that it can't drift. Its cell has 32 Se and 16 W, and one adsorbate on one side, which is 0.66 per nm².", "search": "The learned potential PET-MAD with D3 and another learned potential proposed poses from 240 starts and 48 further moves. DFT took a few steps in 10 trials, and went on to relax 2. The search was for the whole molecule, and didn't look for its reactions, whose products may lie much lower. Starts were put in contact, so a barrier may lie between the gas and a structure here.", "known_errors": "Against 9 measured energies of hydrocarbons, N₂ and CO on graphite or graphene, r²SCAN+rVV10 passed our check. It missed them by 0.01 eV on average (3% of their mean), and changes between like cases by 0.02 eV (7%). The other methods' errors in the energies were 6% in rev-vdW-DF2 and 6% in RPBE-D3. None of those adsorbates had In, so this case counts as unchecked. In 76 adsorptions of molecules on silicon and, less often, its oxide and nitride, mostly weak ones, the mean differences from our values corrected to CCSD(T) were 8% (0.05 eV) for r²SCAN+rVV10, 10% for rev-vdW-DF2, 12% for ωB97M-V, 15% for RPBE-D3 and 17% for HSE06-D3. In 70 random cases, two searches that were at least as thorough as this one differed by over 0.05 eV in five (by up to 1.2 eV, or about 50%), and in a sixth only one of them found a minimum with the molecule whole. So a lower structure is missed in a few per cent or more. In 25 cases, 1.3 to 2 times the area moved the energy by 0.02 eV on average (1%), and 0.19 at most. In 27 cases on nine crystalline faces, a slab half as thick again moved it by 0.01 eV on average (1%) and 0.08 at most, but on rutile TiO₂(110) the thickness moved it by up to 0.3 eV (12%).", "adsorption_energy_eV": {"r²SCAN+rVV10": -0.57, "rev-vdW-DF2": -0.5, "RPBE-D3": -0.65, "HSE06-D3": -0.88, "ωB97M-V": -0.64}, "agreement": "The 5 functionals agree on the sign. They span 0.38 eV, or 67% of r²SCAN+rVV10's value.", "log10_of_the_desorption_rate_per_s": {"about": "Only an estimate, which takes the binding energy for the barrier. Its prefactor of 1e16 per second is assumed, and could be off by two or three powers of ten. Each 0.1 eV of error in the energy is about another, and r²SCAN+rVV10 mostly binds too strongly, so the true rate is probably higher, and may lie outside the range. A reaction may come first.", "150 °C": {"r²SCAN+rVV10": 9, "range_over_the_functionals": [6, 10]}, "300 °C": {"r²SCAN+rVV10": 11, "range_over_the_functionals": [8, 12]}}, "in_r²SCAN+rVV10": {"geometry": {"about": "A bond here is a distance within 0.4 Å of the sum of two covalent radii, or 0.3 Å with H, and a partial one within about 0.7 Å.", "binding": "Its In is near enough to the surface's Se for a long or partial bond.", "bonds_to_the_surface": {"adsorbate In (which had bonds to 3 C) to surface Se (which had bonds to 3 W)": {"ang": [3.15], "bond_index_ICOBI": [0.22]}}, "height_of_its_lowest_In_over_the_outermost_Se_ang": 3.15, "angles_free_and_adsorbed_deg": {"at its bonded In": [[119.3, 120.0, 120.7], [119.0, 119.1, 119.3]]}, "largest_move_in_the_slab_but_for_H_ang": {"Se": 0.02}, "shortest_distance_to_its_periodic_images_ang": 8.2}, "parts_of_the_energy_eV": {"straining_the_slab": 0.0, "straining_the_adsorbate": 0.04, "joining_the_two_in_those_shapes": -0.61}, "rVV10's_term_within_the_whole_eV": -0.36, "bader_charges_e": {"net_on_the_adsorbate's_atoms": -0.04, "at_its_closest_bonds_before_and_after": {"adsorbate In (which had bonds to 3 C)": [1.23, 1.22], "surface Se (which had bonds to 3 W)": [-0.59, -0.65]}}, "dipole_of_the_free_adsorbate_debye": 0.01, "shift_of_the_vacuum_level_on_adsorption_eV": 0.15, "structure": {"about": "In Å, from the slab's nearest atom, with z along the outward normal.", "cell_ang": [[13.2, 0.0, 0.0], [-6.6, 11.431, 0.0], [0.0, 0.0, 24.0]], "adsorbate": ["In -1.63 -2.80 3.15", "C 0.46 -2.24 3.35", "H 0.73 -1.40 2.70", "H 1.13 -3.07 3.15", "H 0.62 -1.91 4.38", "C -2.19 -4.89 3.36", "H -2.00 -5.18 4.40", "H -1.59 -5.54 2.72", "H -3.24 -5.06 3.15", "C -3.17 -1.27 3.35", "H -2.79 -0.27 3.14", "H -3.51 -1.29 4.39", "H -4.03 -1.47 2.72"], "nearest_atoms_of_the_slab": ["Se 0.00 0.00 0.00", "Se -1.65 -2.86 -0.01", "Se 0.01 -5.72 0.00", "Se -3.30 0.00 -0.01", "Se -4.95 -2.87 0.00", "Se 1.66 -2.87 0.00", "Se -3.30 -5.73 0.00", "Se 3.30 -0.01 0.00", "Se -6.60 0.00 0.00", "Se -1.65 -8.58 0.00"]}}, "orbital_levels_from_the_vacuum_eV": {"about": "A thin slab's edges differ from a thick crystal's, and may be those of either face. An empty level within 1.2 eV of the vacuum is left out.", "r²SCAN+rVV10": {"clean_slab_over_the_whole_zone": {"highest_filled": -5.35, "lowest_empty": -3.65}, "free_adsorbate": {"highest_filled": -6.04, "lowest_empty": -1.29}, "clean_slab_on_the_mesh": {"highest_filled": -5.4, "lowest_empty": -3.58}, "with_the_adsorbate_on_the_mesh": {"highest_filled": -5.55, "lowest_empty": -3.72, "shares_of_those_on_the_adsorbate": [0.01, 0.0]}}, "HSE06": {"clean_slab_over_the_whole_zone": {"highest_filled": -5.48, "lowest_empty": -3.44}, "free_adsorbate": {"highest_filled": -6.61, "lowest_empty": -1.21}, "clean_slab_on_the_mesh": {"highest_filled": -5.54, "lowest_empty": -3.36}, "with_the_adsorbate_on_the_mesh": {"highest_filled": -5.7, "lowest_empty": -3.52, "shares_of_those_on_the_adsorbate": [0.0, 0.0]}}}, "runs_below": "They are those on the slab with its adsorbate, and any that ran out of memory. The references' had like inputs, and are left out with their warnings. The first steps were stopped after six on purpose, which the DFT code can call a failure.", "run_times": ["relaxations with a learned potential, and not DFT (61 atoms): 23 s on one shared H100.", "search for poses with the learned potential PET-MAD-S 1.6.0 and D3 (61 atoms): 884 s on 16 vCPUs (AMD EPYC).", "r²SCAN+rVV10 first steps from several poses in the DFT code, 3 runs (61 atoms): 728 to 1,157 s each on 8 vCPUs (AMD EPYC, Intel Xeon).", "r²SCAN+rVV10 relaxation, 2 runs (61 atoms): 95 to 113 s each on 8 vCPUs (AMD EPYC).", "r²SCAN+rVV10 single point, 2 runs (61 atoms): 529 to 710 s each on 16 vCPUs (AMD EPYC).", "rev-vdW-DF2 and RPBE single points (61 atoms): 106 s on 8 vCPUs (AMD EPYC).", "HSE06 single point (61 atoms): 21 s on one H200.", "ωB97M-V single point (61 atoms): 59 s on one H200."]}